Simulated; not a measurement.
{"formula": "YCuOSe", "space_group": "P4/nmm", "property": "point defect", "of": {"defect": "N on O's site"}, "method": {"name": "DD-RSH-CAM supercell at one k-point, with the atoms held where r²SCAN left them after a search in PBEsol, and corrected for its size", "program": "VASP 6.6.1, with our DFT code for the band gap and the permittivities, and pydefect 0.10.1 for the correction", "known_error": "Four deep acceptors' levels were 0.4 to 1.2 eV deeper than measured."}, "notes": ["Charges from +1 to −1 were calculated, in a supercell of 64 atoms whose images lie 11.0 Å apart. There, at one mean-value k-point, away from Γ, VASP relaxed eight defect structures with PBEsol, and then, with r²SCAN, the best at each charge that the defect held. A relaxation stops, often at its first step in the second functional, once it is predicted to gain under 4 meV more in the first or 8 meV in the second, and that gain is counted. One that runs out of steps may have up to 50 meV left. The size correction (after Kumagai and Oba) uses a static permittivity of 14 to 21 by axis.", "Only the nearest neighbours are listed, so longer bonds may be left out.", "A shallow level's depth isn't the hybrid's own, since the model takes its mass and permittivity from the study in r²SCAN.", "The remaining notes are on the crystal's structure and ground state.", "r²SCAN puts Cu's and Ag's filled d levels too high, so such a compound's gap is typically 0.6 to 1.1 eV too narrow, and can close."], "caution": "Some of these results are doubtful; see the notes after them.", "structure": {"origin_choice": 2, "cell": {"a": 3.872, "c": 8.737}, "sites": [["Y", "2c", 0.25, 0.25, 0.3723], ["Cu", "2a", 0.75, 0.25, 0], ["O", "2b", 0.75, 0.25, 0.5], ["Se", "2c", 0.25, 0.25, 0.8185]], "relaxed_in": "r²SCAN", "starting_structure": "a calculated one from the Materials Cloud three-dimensional crystals database, as copied in the data set Massive Atomic Diversity"}, "values": {"host_band_gap_eV": 3.01, "stable_charges": [0, -1], "transition_levels": [{"charges": "0/-1", "above_valence_band_eV": 0.04, "below_conduction_band_eV": 2.97, "kind": "shallow acceptor"}]}, "ground_state": {"method": "r²SCAN", "program": "our DFT code", "energy_above_hull_meV_per_atom": 13, "magnetic_order": "none"}, "notes_on_the_results": {"notes": ["VASP then ran DD-RSH-CAM on three of the defect's structures and on the perfect cell, with the atoms held. Those are the states that were stable in r²SCAN or might become so, and the hybrid hasn't tested any other charge. The valence-band top is the perfect cell's highest level, moved by r²SCAN's step from its k-point to the true top, and the gap of 3.0 eV is DD-RSH-CAM's by our DFT code. DD-RSH-CAM's share of exact exchange falls from 100% at short range to 14% at long range, which is the inverse of the crystal's electronic permittivity, and is half way between at 0.4 Å. In our tests DD-RSH-CAM gives Cu₂O its measured gap, but makes those of CuCl, CuBr and CuI 0.5 to 0.8 eV too wide.", "As the Fermi level rises through the gap, the defect's charge goes from 0 to −1. (0/−1) is shallow: no deeper state of its hole was found, and a hydrogen-like model with a calculated band mass of 1.1 free-electron masses binds it by roughly 0.043 eV. No positive state was found to be stable in the gap (though the crossing (+1/−1) lies only 0.26 eV inside the valence band).", "Counting from the valence-band top, the study from r²SCAN's energies, in HSE06's gap of 2.4 eV, has (0/−1) shallow, about 0.043 eV from the valence-band top by a hydrogen-like model.", "At a charge of −1, it has 4 Y at 2.18 Å, where O had 4 Y at 2.23 Å.", "In DD-RSH-CAM some of the charge is in a band at a charge of 0, so that state is left out.", "These further numbers aren't settled. A state at a charge of 0 isn't counted, since some of the charge is in a band. If it is counted, then by DD-RSH-CAM's own states, at +1, 0 and −1, (0/−1) lies 0.34 eV above the valence-band top. The energy of so spread a hole depends on the cell. At its one k-point, the perfect crystal's highest filled level lies 0.08 eV below the valence-band top, and the hole gains up to 0.26 eV by exchange with itself."]}, "run_times": {"this_property": ["Our DFT code, r²SCAN DFPT permittivity and Born charges with their ground state (8 atoms, 100 k-points, further k-points of its own for the field's response): 45 s on 4 vCPUs (AMD EPYC).", "Our DFT code, RPA@r²SCAN dielectric matrix at one q-point with its ground state (8 atoms, 4 k-points, 1,175 empty bands, 150 eV screening cutoff): 13 s on 16 vCPUs (AMD EPYC).", "Our DFT code, DD-RSH-CAM single point (8 atoms, 72 k-points): 24 s on 16 vCPUs (AMD EPYC).", "Our DFT code, DD-RSH-CAM's screened stand-in single point with band energies (8 atoms, 72 k-points, bands at 1 k-point): 32 s on 16 vCPUs (AMD EPYC).", "Our DFT code, r²SCAN single point (8 atoms, 72 k-points): 7 s on 4 vCPUs (AMD EPYC).", "Our DFT code, HSE06 single point with band energies (8 atoms, 72 k-points, bands at 1 k-point): 24 s on 16 vCPUs (AMD EPYC).", "Our DFT code, r²SCAN single point with band energies (8 atoms, 128 k-points, bands at 4 k-points): 8 s on 4 vCPUs (AMD EPYC).", "Our DFT code, r²SCAN DFPT Γ-point phonons, permittivity and Born charges with their ground state (8 atoms, 100 k-points, further k-points of its own for the field's response): 24 s on 16 vCPUs (AMD EPYC).", "pydefect, finite-size charge corrections, 9 runs: 2 s each on 4 vCPUs (AMD EPYC), summing to 18 s.", "Its runs, timed or not, include those on the perfect crystal, and the semilocal search for the defect's structures."]}}